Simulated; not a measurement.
{"formula": "EuNiIO6", "space_group": "P312", "property": "relaxed structure and formation energy", "method": {"name": "r²SCAN", "program": "dft", "known_error": "On oxides and halides in our tests, it missed measured formation enthalpies by 0.07 eV per atom and volumes by 1% on average. Its competing phases and elements may have used any of our builds. Put on one zero, their energies agreed within 0.13 meV per atom in nine of ten, but about one magnetic run in fifty ended in another state."}, "notes": ["A learned potential took the relaxation's first steps, and DFT finished it. No distortion of lower symmetry was looked for, except any that an order of spins or orbitals brings, so the crystal may be unstable against one.", "The values with spin–orbit coupling rest on a further run, with no atom moved and the spins started along c. All the others leave it out.", "The hull is built from a list of measured and predicted phases of these elements, in the same method. Most of those were relaxed by a learned potential and then loosely by DFT, which in a few left the potential's cell as it was.", "In our tests the cohesive energies of 22 transition metals missed by 0.4 eV per atom on average, and a compound carries its elements' errors in proportion.", "Our list of phases has no other structure of this formula, so none was compared.", "r²SCAN can make the volume of a compound of divalent Eu 5% too small. It also binds trivalent Eu too weakly, by about 0.6 eV for each Eu atom beyond its usual error, in our test against measurement.", "r²SCAN can give a metal moments that are too large, or that the real one lacks, and can choose the wrong order."], "caution": "Some of these results are doubtful; see the notes after them.", "values": {"formation_energy_eV_per_atom": -1.416, "energy_above_hull_meV_per_atom": 0, "cohesive_energy_eV_per_atom": 4.21, "band_gap_eV": 0.0, "states_at_fermi_level_per_eV_per_atom": 0.35, "unenhanced_sommerfeld_coefficient_mJ_per_K2_per_mol_of_atoms": 0.82, "density_g_per_cm3": 6.25, "volume_Å3_per_atom": 12.79, "magnetic_order": "ferromagnetic", "kind_of_order_is_decided_in_this_method": false, "net_moment_μB_per_formula_unit": 8.0, "formation_energy_with_spin_orbit_eV_per_atom": -1.412, "band_gap_with_spin_orbit_eV": 0.0, "states_at_fermi_level_with_spin_orbit_per_eV_per_atom": 0.34, "dimensions_of_bonding": 3, "is_polar": false, "nearest_neighbours_Å": {"I–O": 1.89, "Ni–O": 2.02, "Eu–O": 2.38}, "neighbours": {"Eu": "6 O at 2.38 Å [EuO₆ octahedron, angles 87 to 96°]", "Ni": "6 O at 2.02 Å [NiO₆ octahedron, angles 78 to 95°]", "I": "6 O at 1.89 Å [IO₆ octahedron, angles 85 to 94°]", "O": "1 I at 1.89 Å, 1 Ni at 2.02 Å (I–O–Ni 99°) and 1 Eu at 2.38 Å"}, "shortest_distances_of_other_pairs_Å": {"Eu–Ni": 3.89}, "lowest_mixture_of_other_formulas": [{"formula": "Eu2IO6", "space_group": "P2_12_12_1", "share_of_atoms": 0.4, "formation_energy_eV_per_atom": -2.028, "structure_is_by_analogy": true}, {"formula": "Eu(IO3)3", "space_group": "P2_1/c", "share_of_atoms": 0.289, "formation_energy_eV_per_atom": -0.918, "structure_is_from": "the Materials Project"}, {"formula": "Ni2O3", "space_group": "R-3c", "share_of_atoms": 0.278, "formation_energy_eV_per_atom": -1.069, "structure_is_by_analogy": true}, {"formula": "O2", "space_group": "C2/m", "share_of_atoms": 0.033, "formation_energy_eV_per_atom": -0.028, "structure_is_from": "the Materials Project"}], "energy_above_that_mixture_meV_per_atom": -42}, "structure": {"cell": {"a": 5.136, "c": 5.04}, "sites": [["Eu", "1a", 0, 0, 0], ["Ni", "1d", "1/3", "2/3", 0.5], ["I", "1f", "2/3", "1/3", 0.5], ["O", "6l", 0.3761, 0.0199, 0.7121]], "relaxed_in": "r²SCAN", "before_relaxation": {"source": "a guess, made by putting other elements into another crystal's structure, and relaxing or resizing it with learned potentials", "space_group": "P312", "cell": {"a": 5.132, "c": 5.014}, "sites": [["Eu", "1a", 0, 0, 0], ["Ni", "1d", "1/3", "2/3", 0.5], ["I", "1f", "2/3", "1/3", 0.5], ["O", "6l", 0.3761, 0.0205, 0.7119]]}}, "notes_on_the_results": {"notes": ["The states at the Fermi level are averaged over about 0.1 eV. Its bands overlap so little that this average may be what gives it most of them, so they and the Sommerfeld coefficient are only rough.", "Through its 6 O, Eu shares corners with 6 Ni and 6 I. Through its 6 O, Ni shares edges with 3 I, and corners with 6 Eu. Through its 6 O, I shares edges with 3 Ni, and corners with 6 Eu.", "The formation energy is relative to distorted bcc Eu (antiferromagnetic in r²SCAN), ferromagnetic fcc Ni, solid I₂ and O₂ molecules.", "The relaxed crystal is itself among the listed phases, one built by analogy with a form of BaNiIO₆.", "Its Eu has a moment of about 6 μB, which marks it as trivalent, or nearly so. The real trivalent ion has no moment in its ground state, since its orbital moment, which is left out here, cancels its spin. r²SCAN also puts its one empty majority-spin 4f level at or just above the Fermi level, which closes any real gap or makes it far too narrow.", "The magnetic order is undecided, since the lowest states are too close to rank with confidence.", "A distortion to a lower symmetry strains the crystal by up to 0.9% and shifts atoms by up to 0.02 Å, which is averaged out in the structure that is given. Before that averaging, Ni has 6 O (2 at 2.00, 2 at 2.02 and 2 at 2.04 Å).", "Any gap is under 0.05 eV, as the valence and conduction bands touch or nearly do. They are at most 0.03 eV apart. r²SCAN puts europium's filled 4f states too high, which often closes a gap, and then makes its magnetic order unreliable. In that functional the crystal's electrons nearly fill whole bands, so the real one may well be a semiconductor."]}, "run_times": {"relaxation_and_ground_state": ["The learned potential PET-OMat, first guess at the structure, which DFT may not use (9 atoms): 9 s on 4 vCPUs (AMD EPYC).", "r²SCAN single point, 8 runs (9 atoms, spin-polarised): from 61 s (96 k-points) to 2.9 min (384 k-points, light settings) on 4 vCPUs (Intel Xeon), summing to 14 min.", "r²SCAN single point, 2 runs (spin-polarised): 31 s (18 atoms, 150 k-points, light settings) and 63 s (9 atoms, 10×10×10 k-mesh) on 16 vCPUs (Intel Xeon).", "r²SCAN relaxation, 2 runs (9 atoms, spin-polarised): 1.7 min (392 k-points, 6 steps) and 2.0 min (10×10×10 k-mesh, 2 steps) on 16 vCPUs (Intel Xeon).", "r²SCAN single point, 11 runs (spin-polarised): from 11 s (18 atoms, 120 k-points, light settings) to 6.3 min (36 atoms, 384 k-points) on 16 vCPUs, summing to 19 min.", "r²SCAN single point, 7 runs (9 atoms, spin-polarised, light settings): from 27 s to 53 s (both of those: 240 k-points) on 4 vCPUs (Intel Xeon), summing to 5.0 min.", "r²SCAN relaxation, 5 runs (spin-polarised): from 53 s (9 atoms, 320 k-points, 8 steps) to 5.0 min (36 atoms, 90 k-points, 6 steps) on 16 vCPUs (Intel Xeon), summing to 10 min.", "r²SCAN single point with band energies, 2 runs (9 atoms, 800 k-points, spin-polarised): 38 s (bands at 31 k-points) and 71 s (bands at 532 k-points) on 16 vCPUs (Intel Xeon).", "r²SCAN single point with density of states (9 atoms, 192 k-points, 1,536-point k-mesh for the density of states, spin-polarised): 1.7 min on 16 vCPUs (Intel Xeon).", "r²SCAN+SOC single point with density of states (9 atoms, 192 k-points, 1,536-point k-mesh for the density of states): 17 min on 16 vCPUs (Intel Xeon).", "Together these used 16 vCPU-hours."]}}